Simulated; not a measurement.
{"formula": "Na3PaTi2S6", "space_group": "C2/m", "property": "band gap", "method": {"name": "HSE06, without phonons or spin–orbit coupling", "program": "dft", "known_error": "We have no test on such magnets, and in our tests on four magnetic dioxides of actinides HSE06 missed the measured gap by 0.3 eV on average."}, "notes": ["Whether the gap is direct is judged in the zone of the magnetic cell, which is twice as large as the crystal's primitive cell and folds its bands.", "HSE06 can hold up moments and open a false gap in a compound that is really a metal, as many with one d electron or a mixed valence are.", "Spin–orbit coupling, which is left out, splits a partly filled f shell, and may change this gap markedly.", "The remaining notes are on the crystal's structure and ground state.", "Few compounds of Pa have been made, so a missing competing phase is likelier than usual.", "A partly filled 5f shell has several states in r²SCAN, and a calculation can end in one that is up to 0.1 eV per atom above the lowest, with another gap and another ranking of the magnetic orders.", "r²SCAN puts the filled 5f levels of protactinium too high and the empty ones too low, so the real gap may be much wider than r²SCAN's.", "r²SCAN can choose the wrong magnetic order, or give one to a crystal that really has none."], "caution": "The crystal's structure or ground state is in some doubt; see the notes after the results.", "structure": {"cell": {"a": 6.474, "b": 11.195, "c": 6.998, "beta": 107.85}, "sites": [["Na", "2a", 0, 0, 0], ["Na", "4g", 0, 0.3356, 0], ["Pa", "2d", 0, 0.5, 0.5], ["Ti", "4h", 0, 0.17, 0.5], ["S", "4i", 0.2262, 0, 0.7191], ["S", "8j", 0.2517, 0.1736, 0.2796]], "relaxed_in": "r²SCAN", "starting_structure": "a calculated one from the Alexandria database"}, "values": {"band_gap_eV": 1.25, "gap_type": "indirect", "least_direct_gap_eV": 1.32, "band_gap_with_spin_orbit_eV": null}, "ground_state": {"method": "r²SCAN", "program": "dft", "energy_above_hull_meV_per_atom": 19, "band_gap_eV": 0.35, "band_gap_with_spin_orbit_eV": 0.35, "magnetic_order": "antiferromagnetic"}, "notes_on_the_results": {"notes": ["HSE06 with spin–orbit coupling isn't set up here for magnets. The change that the coupling makes in r²SCAN would leave a gap of 1.25 eV, but what it does to this partly filled shell there needn't hold in HSE06.", "The remaining notes are on the crystal's structure and ground state.", "The ground state's moments on protactinium are the spins alone, without the orbital moments that spin–orbit coupling brings. The real moments on protactinium, and their order, may be quite different, or they may vanish.", "In its magnetic order, a distortion strains the crystal by up to 0.3% and shifts atoms by up to 0.06 Å, which is averaged out in the structure that is given."]}, "run_times": {"this_property": ["HSE06 single point with band energies, 2 runs (24 atoms, 18 k-points, bands at 10 k-points, spin-polarised): 19 to 32 min each on 16 vCPUs (Intel Xeon).", "PBEsol+U single point, 2 runs (24 atoms, 8 k-points, spin-polarised): 33 s to 1.8 min each on 4 vCPUs (Intel Xeon).", "PBEsol+U single point (24 atoms, 8 k-points, spin-polarised): 90 s on 16 vCPUs (Intel Xeon).", "PBEsol+U search for the lowest filling of the orbitals (24 atoms, 8 k-points, spin-polarised, light settings): 2.6 min on 4 vCPUs (Intel Xeon).", "Together these used 14 vCPU-hours."]}}